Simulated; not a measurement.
{"formula": "YNiC2", "space_group": "Amm2", "property": "the elastic constants, and the bulk, shear and Young's moduli, in a hybrid", "method": {"name": "small strains in a hybrid, starting from the crystal as relaxed in B3LYP", "program": "dft", "run_in": "B3LYP", "as_run": ["The DFT code strained the relaxed crystal in B3LYP. Its stresses are corrected for a coarse k-mesh by runs of r²SCAN. r²SCAN has next to no gap there, so a second coarse mesh checks that correction. With unscreened exchange a metal's shear constants may be further off."], "by_quantity": ["bulk modulus: B3LYP, Hill's mean"], "in_general": "The crystal is strained slightly along each independent direction, in the hybrid that relaxed it and its own magnetic order. Each cell's atoms are relaxed on a coarse k-mesh, and r²SCAN's change of stress on a fine one corrects for that, except in a magnetic or correlated insulator, or where a strain nearly closes r²SCAN's gap. The moduli are Hill's means at 0 K. The DFT code relaxes the crystal and each strained cell's atoms, and gives the stresses. Our own scripts combine them and fit the constants.", "caveats": ["Those differ slightly, which adds to the error of any difference between the runs, and can by itself fail a check."]}, "caution": "Some of these results are doubtful; see the notes after them.", "values": {"bulk_modulus_in_GPa": 151, "shear_modulus_in_GPa": 96, "Young's_modulus_in_GPa": 237}, "structure": {"cell": {"a": 3.646, "b": 4.504, "c": 6.065}, "sites": [["Y", "2a", 0, 0, 0], ["Ni", "2b", 0.5, 0, 0.391], ["C", "4e", 0.5, 0.1498, 0.6996]], "relaxed_in": "B3LYP", "starting_structure": "a calculated one from the Materials Project"}, "notes_on_the_results": {"notes": ["The DFT code strained the relaxed crystal in B3LYP. Its stresses are corrected for a coarse k-mesh by runs of r²SCAN. r²SCAN has next to no gap there, so a second coarse mesh checks that correction. With unscreened exchange a metal's shear constants may be further off.", "Elastic constants in GPa (atoms relaxed under strains of about 2%, x along a and y in the plane of a and b): C₁₁ = 217, C₁₂ = 58.3, C₁₃ = 59.2, C₂₂ = 361, C₂₃ = 148, C₃₃ = 319, C₄₄ = 129, C₅₅ = 78.7, C₆₆ = 74.5.", "A polycrystal, by Hill's mean: bulk modulus 151 GPa, shear modulus 95.6 GPa, Young's modulus 237 GPa, Poisson's ratio 0.24.", "With 810 k-points on the coarse mesh in place of 512, the bulk and shear moduli are 151 and 95.8 GPa, and single strains' stiffnesses move by up to 1%.", "Held at B3LYP's lattice and not its own, and with its atoms relaxed, r²SCAN gives a bulk modulus of 146 GPa and a shear modulus of 95.8 GPa."], "on_the_method": {"caveats": ["With 810 k-points on the coarse mesh in place of 512, the bulk and shear moduli are 151 and 95.8 GPa, and single strains' stiffnesses move by up to 1%."]}}, "run_times": {"this_calculation": ["r²SCAN relaxation in a fixed cell for the elastic constants, 7 runs (4 atoms, 20×20×20 k-mesh): from 80 s (5 steps) to 5.5 min (6 steps) on 16 vCPUs, summing to 19 min.", "B3LYP relaxation in a fixed cell for the elastic constants, 6 runs (4 atoms, 512 k-points): from 3.3 min (7 steps) to 4.9 min (4 steps) on 16 vCPUs, summing to 25 min.", "r²SCAN single point for the elastic constants, 12 runs (4 atoms): from 19 s (512 k-points) to 29 s (810 k-points) on 4 vCPUs (Intel Xeon), summing to 4.7 min.", "r²SCAN single point for the elastic constants, 6 runs (4 atoms, 20×20×20 k-mesh): 16 to 45 s each on 16 vCPUs, summing to 2.6 min.", "B3LYP single point for the elastic constants, 6 runs (4 atoms, 810 k-points): 57 s to 2.9 min each on 16 vCPUs, summing to 12 min.", "Together these used 16 vCPU-hours."]}}